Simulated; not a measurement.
{"formula": "Cs3Ag2YF9", "space_group": "P-3m1", "property": "plasma frequency and Fermi velocity", "method": {"name": "r²SCAN", "program": "The DFT code and BoltzTraP2 26.3.1", "known_error": "In our tests on 28 metals, its plasma frequencies missed the measured ones by 13% in the median and were mostly too high, most of all in the magnets Fe and FeSn, at 1.7 and 2.6 times the measured."}, "notes": ["BoltzTraP2 interpolated the bands from 231 irreducible k-points. The sums over the Fermi surface are at 300 K, without spin–orbit coupling. The plasma frequency is Drude's, unscreened. All electrons are taken to have one mean free path λ, which isn't calculated. Correlations that make electrons heavier are left out.", "These are the figures of the magnetic order that is given, and can change much with that order.", "The remaining notes are on the crystal's structure and ground state.", "Without a U, r²SCAN can turn an insulating oxide or halide with moments into a metal.", "r²SCAN can give a metal moments that are too large, or that the real one lacks, and can choose the wrong order."], "caution": "The crystal's structure or ground state is in some doubt; see the notes after the results.", "values": {"plasma_frequency_eV": 0.52, "rms_fermi_velocity_1e5_m_per_s": 0.94, "resistivity_times_mean_free_path_1e-16_ohm_m2": 206, "lowest_plasma_frequency_eV": 0.3, "highest_plasma_frequency_eV": 0.59, "resistivity_times_mean_free_path_along_best_axis_1e-16_ohm_m2": 168, "resistivity_times_mean_free_path_along_worst_axis_1e-16_ohm_m2": 373, "spin_polarisation_of_current_percent": -100}, "structure": {"cell": {"a": 6.396, "c": 7.928}, "sites": [["Cs", "1a", 0, 0, 0], ["Cs", "2d", "1/3", "2/3", 0.31], ["Ag", "2d", "1/3", "2/3", 0.8365], ["Y", "1b", 0, 0, 0.5], ["F", "3e", 0.5, 0, 0], ["F", "6i", 0.1599, 0.8401, 0.658]], "relaxed_in": "r²SCAN", "starting_structure": "a calculated one from the Alexandria database"}, "ground_state": {"method": "r²SCAN", "program": "dft", "energy_above_hull_meV_per_atom": 11, "magnetic_order": "ferromagnetic", "kind_of_order_is_decided_in_this_method": false}, "notes_on_the_results": {"notes": ["The plasma frequency is 0.59 eV in the ab plane and 0.30 along c, with a root mean square of 0.52.", "The resistivity times λ is 168 × 10⁻¹⁶ Ω m² in the ab plane and 373 along c, with a harmonic mean of 206.", "The mean plasma frequency is 0.00 eV for the majority spin and 0.52 eV for the minority spin, which add in squares. In these sums the two spins have 0.00 and 0.21 states per eV and atom. With one relaxation time, the current's spin polarisation is 100%, in favour of the minority spin.", "The remaining notes are on the crystal's structure and ground state.", "The magnetic order is undecided, since the lowest states are too close to rank with confidence.", "The Ag ions lie on a symmetry axis and, by a rough count from the net moment, may have their d level partly filled. Uniform strains that split it led to no clearly lower state, but no run started from a Jahn–Teller distortion that alternates from ion to ion. So r²SCAN could have missed a gap that needs such a distortion, or an order of the orbitals or charges.", "The ground state's Fermi level lies about 0.2 eV below a gap of about 3.5 eV, with 1 hole between them for every 15 atoms."]}, "run_times": {"this_property": ["r²SCAN single point with band energies, 5 runs (15 atoms, 486 k-points, spin-polarised): from 31 s (bands at 101 k-points) to 62 s (bands at 320 k-points) on 16 vCPUs (Intel Xeon), summing to 3.7 min.", "BoltzTraP2, band interpolation and Boltzmann transport, 3 runs (15 atoms, 4 bands): from 2 s (38 irreducible k-points) to 2 s (231 irreducible k-points) on 4 vCPUs (AMD EPYC), summing to 6 s.", "Together these used 59 vCPU-minutes."]}}